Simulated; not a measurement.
{"formula": "RbGaHfBr6", "space_group": "P-31c", "property": "effective masses", "method": {"name": "r²SCAN+rVV10 without spin–orbit coupling or phonons, as the bare bands' conductivity masses, averaged over each edge's carriers at 300 K", "program": "The DFT code and BoltzTraP2 26.3.1"}, "notes": ["A carrier's mass is the harmonic mean over directions.", "The distance to the next band is the least at one k-point, among the states within 0.1 eV of the edge.", "Coordinates of k are in the reciprocal axes of the conventional cell.", "The remaining notes are on the crystal's structure and ground state.", "The gap of a halide in r²SCAN+rVV10 is typically 25 to 35% too narrow, by our tests.", "With spin–orbit coupling a gap in r²SCAN+rVV10 is usually too narrow, so it needn't be nearer the real one than the gap without."], "caution": "Some of these results are doubtful; see the notes after them.", "values": {"electron_mass_mₑ": 11, "electron_masses_by_direction_mₑ": {"in the ab plane": 9.1, "along c": 17}, "electron_density_of_states_mass_mₑ": 19, "effective_density_of_conduction_states_at_300_K_per_cm3": 2.1e+21, "conduction_bottom_at": "near k = (0.39, −0.19, 0.11)", "distance_to_the_next_conduction_band_eV": 0.0, "hole_mass_mₑ": 11, "hole_masses_by_direction_mₑ": {"in the ab plane": 8.4, "along c": 34}, "hole_density_of_states_mass_mₑ": 18, "effective_density_of_valence_states_at_300_K_per_cm3": 1.9e+21, "valence_top_at": "near k = (0.39, −0.19, 0.11)", "distance_to_the_next_valence_band_eV": 0.0}, "structure": {"cell": {"a": 7.555, "c": 13.275}, "sites": [["Rb", "2b", 0, 0, 0], ["Ga", "2c", "1/3", "2/3", 0.25], ["Hf", "2d", "2/3", "1/3", 0.25], ["Br", "12i", 0.0434, 0.3936, 0.6359]], "relaxed_in": "r²SCAN+rVV10", "starting_structure": "a calculated one from the Alexandria database"}, "ground_state": {"method": "r²SCAN+rVV10", "program": "dft", "energy_above_hull_meV_per_atom": 72, "magnetic_order": "none"}, "notes_on_the_results": {"on_the_method": {"known_error": "We have no test on bands as narrow as its electrons' and holes', whose masses depend strongly on the functional, and whose real carriers often hop as small polarons."}}, "run_times": {"this_property": ["r²SCAN+rVV10 single point with band energies, 5 runs (18 atoms, 18 k-points): from 14 s (bands at 18 k-points) to 92 s (bands at 320 k-points) on 16 vCPUs (Intel Xeon), summing to 4.0 min.", "r²SCAN+rVV10 single point with band energies (18 atoms, 18 k-points, bands at 2 k-points): 16 s on 4 vCPUs (Intel Xeon).", "BoltzTraP2, band interpolation and Boltzmann transport (18 atoms, 8 bands, 200 irreducible k-points): 3 s on 4 vCPUs (AMD EPYC).", "Together these used 66 vCPU-minutes."]}}